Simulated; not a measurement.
{"formula": "TlSrF5", "space_group": "C2/c", "property": "electric field gradients and quadrupole couplings", "method": {"name": "r²SCAN", "program": "dft", "known_error": "In our tests on 74 crystals, 83 quadrupole couplings of various elements lay typically 10% from the measured ones, and within 25% four times in five, though small ones can be far off."}, "notes": ["The gradients are for atoms at rest. Vzz is the tensor's principal value of largest size. A coupling is the size of eQVzz/h, for the isotope's tabulated quadrupole moment Q (Stone, IAEA, INDC(NDS)-0833, 2021). A site's number counts its element's sites in the structure's order.", "Spin–orbit coupling is left out, which can move the gradients at and beside Tl. In our tests it moved some heavy elements' by next to nothing, and Bi's in Bi₂Se₃ by over half.", "We haven't compared a gradient at Tl with measurement, so the known error doesn't cover it.", "The remaining notes are on the crystal's structure and ground state.", "The gap of a halide in r²SCAN is typically 25 to 35% too narrow, by our tests."], "caution": "The crystal's structure or ground state is in some doubt; see the notes after the results.", "values": {"sites": {"Tl": {"Vzz_1e21_V_per_m2": 22.8, "asymmetry": 0.67}, "Sr": {"Vzz_1e21_V_per_m2": -2.56, "asymmetry": 0.74, "Vzz_axis": "towards a neighbouring F", "isotope": "87Sr", "quadrupole_coupling_size_MHz": 18.9, "highest_NQR_line_MHz": 3.0}, "F1": {"Vzz_1e21_V_per_m2": 9.16, "asymmetry": 0.65}, "F2": {"Vzz_1e21_V_per_m2": 8.61, "asymmetry": 0.4}, "F3": {"Vzz_1e21_V_per_m2": 13.0, "asymmetry": 0.02}}}, "structure": {"cell": {"a": 9.857, "b": 7.09, "c": 8.39, "beta": 115.16}, "sites": [["Tl", "4a", 0, 0, 0], ["Sr", "4e", 0, 0.4597, 0.25], ["F", "4e", 0, 0.1041, 0.25], ["F", "8f", 0.0075, 0.3059, 0.9707], ["F", "8f", 0.2343, 0.0166, 0.6206]], "relaxed_in": "r²SCAN", "starting_structure": "a calculated one from the Alexandria database"}, "ground_state": {"method": "r²SCAN", "program": "dft", "energy_above_hull_meV_per_atom": 79, "magnetic_order": "none"}, "notes_on_the_results": {"notes": ["The remaining notes are on the crystal's structure and ground state.", "The crystal lies 79 meV per atom above another structure of this formula, one built by analogy with a form of BaYF₅, in space group C2/c too but with its atoms arranged differently."]}, "run_times": {"this_property": ["r²SCAN single point with electric field gradients (14 atoms, 144 k-points): 79 s on 4 vCPUs (Intel Xeon)."]}}